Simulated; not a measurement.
{"formula": "Tl2TeI6", "space_group": "P2_1/c", "property": "formation and cohesive energy", "units": {"formation energy": "eV per atom", "cohesive energy": "eV per atom"}, "notes": ["The measured volume is a single paper's, mostly at room temperature, and other papers' can differ from it by 1 or 2%.", "These energies are for 0 K, without zero-point motion, and without spin–orbit coupling unless their method names it.", "The starting structure is a measured one from the Crystallography Open Database, with 18 atoms in the primitive cell.", "A method without structure_from relaxed the crystal itself. Its time sums all of its runs on this crystal, with any search of magnetic orders. A method with structure_from starts from that ground state, whose runs its time leaves out, and so does one with relaxed_again_from, which then relaxes the crystal by its own method. Runs on elements and free atoms, which many crystals share, are mostly left out too. Machines differ, so like runs' times can differ severalfold. K-points are counted before symmetry."], "caution": "Some of these results are doubtful; see the notes after them.", "calculated": {"the local density approximation": [{"method": "LDA", "program": "our DFT code", "notes": ["Its PAW files were made for PBE, and in tests two programs' LDA formation energies typically differed by 0.01 eV per atom, and by 0.02 in oxides."], "values": {"formation energy": -0.329}, "volume_above_measured_percent": -8.8, "vCPU_hours": 0.47, "longest_run": "Our DFT code, LDA single point (18 atoms, 18 k-points, spin-polarised): 42 s on 4 vCPUs (AMD EPYC)"}], "GGAs": [{"method": "AM05", "program": "VASP 6.6.1", "values": {"formation energy": -0.351}, "volume_above_measured_percent": 5.5}, {"method": "BLYP", "program": "our DFT code", "caution": "Some of these results are doubtful; see the notes after them.", "values": {"formation energy": -0.412}, "volume_above_measured_percent": 46.9, "vCPU_hours": 0.62, "longest_run": "Our DFT code, BLYP relaxation (18 atoms, 12 k-points, 13 steps): 2.4 min on 4 vCPUs (AMD EPYC)"}, {"method": "PBE", "program": "VASP 6.6.1", "values": {"formation energy": -0.39}, "volume_above_measured_percent": 10.9}, {"method": "PBE", "program": "our DFT code", "values": {"formation energy": -0.392}, "volume_above_measured_percent": 10.9, "vCPU_hours": 0.66, "longest_run": "Our DFT code, PBE relaxation (18 atoms, 12 k-points, 8 steps): 68 s on 4 vCPUs (AMD EPYC)"}, {"method": "PBEsol", "program": "our DFT code", "values": {"formation energy": -0.352}, "volume_above_measured_percent": -2.9, "vCPU_hours": 0.35, "longest_run": "Our DFT code, PBEsol relaxation (18 atoms, 12 k-points, 8 steps): 53 s on 4 vCPUs (AMD EPYC)"}, {"method": "PBEsol", "program": "VASP 6.6.1", "values": {"formation energy": -0.35}, "volume_above_measured_percent": -2.8}, {"method": "revPBE", "program": "our DFT code", "caution": "Some of these results are doubtful; see the notes after them.", "values": {"formation energy": -0.405}, "volume_above_measured_percent": 38.1, "vCPU_hours": 0.76, "longest_run": "Our DFT code, revPBE relaxation (18 atoms, 12 k-points, 14 steps): 2.5 min on 4 vCPUs (AMD EPYC)"}, {"method": "RPBE", "program": "our DFT code", "caution": "Some of these results are doubtful; see the notes after them.", "values": {"formation energy": -0.417}, "volume_above_measured_percent": 42.3, "vCPU_hours": 1.0, "longest_run": "Our DFT code, RPBE relaxation (18 atoms, 12 k-points, 15 steps): 2.8 min on 4 vCPUs (AMD EPYC)"}], "GGAs with dispersion forces": [{"method": "BEEF-vdW", "program": "VASP 6.6.1", "values": {"formation energy": -0.423}, "volume_above_measured_percent": 16.3}, {"method": "optB86b-vdW", "program": "VASP 6.6.1", "values": {"formation energy": -0.375}, "volume_above_measured_percent": -0.3}, {"method": "optB88-vdW", "program": "VASP 6.6.1", "values": {"formation energy": -0.391}, "volume_above_measured_percent": 2.2}, {"method": "PBE+D3", "program": "our DFT code", "values": {"formation energy": -0.375}, "volume_above_measured_percent": -0.8, "vCPU_hours": 0.5, "longest_run": "Our DFT code, PBE+D3 relaxation (18 atoms, 12 k-points, 8 steps): 57 s on 4 vCPUs (AMD EPYC)"}, {"method": "rev-vdW-DF2", "program": "VASP 6.6.1", "values": {"formation energy": -0.378}, "volume_above_measured_percent": 0.4}, {"method": "revPBE+D3", "program": "our DFT code", "caution": "Some of these results are doubtful; see the notes after them.", "values": {"formation energy": -0.416}, "volume_above_measured_percent": 7.9, "vCPU_hours": 1.2, "longest_run": "Our DFT code, revPBE+D3 relaxation (18 atoms, 12 k-points, 12 steps): 87 s on 4 vCPUs (AMD EPYC)", "notes_on_the_results": {"notes": ["Its relaxed structure has space group P4/mnc.", "D3's coefficients change steeply with this crystal's size, which may have given it a false cell, energy, modulus or magnetic order."]}}, {"method": "rVV10", "program": "VASP 6.6.1", "values": {"formation energy": -0.372}, "volume_above_measured_percent": 2.3}, {"method": "vdW-DF-cx", "program": "VASP 6.6.1", "values": {"formation energy": -0.362}, "volume_above_measured_percent": -2.6}, {"method": "vdW-DF2", "program": "VASP 6.6.1", "values": {"formation energy": -0.429}, "volume_above_measured_percent": 15.2}, {"method": "vdW-DF3-opt2", "program": "VASP 6.6.1", "values": {"formation energy": -0.372}, "volume_above_measured_percent": -1.1}], "meta-GGAs": [{"method": "LAK", "program": "VASP 6.6.1", "values": {"formation energy": -0.458}, "volume_above_measured_percent": 10.6}, {"method": "MS2", "program": "VASP 6.6.1", "values": {"formation energy": -0.348}, "volume_above_measured_percent": 3.5}, {"method": "OFR2", "program": "VASP 6.6.1", "notes": ["In our tests this functional took one or more elements, which it isn't run on, to energies that seem too low by over 0.1 eV per atom. A compound could do the same."], "values": {"formation energy": -0.397}, "volume_above_measured_percent": -1.2}, {"method": "revTPSS", "program": "VASP 6.6.1", "notes": ["In our tests this functional took one or more elements, which it isn't run on, to energies that seem too low by over 0.1 eV per atom. A compound could do the same."], "values": {"formation energy": -0.374}, "volume_above_measured_percent": 4.0}, {"method": "r²SCAN", "program": "our DFT code", "values": {"formation energy": -0.445, "cohesive energy": 2.0}, "volume_above_measured_percent": 5.8, "vCPU_hours": 0.54, "longest_run": "Our DFT code, r²SCAN single point (18 atoms, 18 k-points, spin-polarised): 58 s on 4 vCPUs (AMD EPYC)"}, {"method": "r²SCAN", "program": "VASP 6.6.1", "values": {"formation energy": -0.446, "cohesive energy": 1.99}, "volume_above_measured_percent": 5.7}, {"method": "r²SCAN", "program": "ABINIT 10.8.3", "values": {"formation energy": -0.453}, "volume_above_measured_percent": 5.6}, {"method": "r²SCAN+D3", "program": "our DFT code", "values": {"formation energy": -0.433}, "volume_above_measured_percent": 1.5, "vCPU_hours": 0.67, "longest_run": "Our DFT code, r²SCAN+D3 single point (18 atoms, 18 k-points, spin-polarised): 54 s on 4 vCPUs (AMD EPYC)"}, {"method": "r²SCAN+D4", "program": "our DFT code", "values": {"formation energy": -0.443}, "volume_above_measured_percent": 3.6, "vCPU_hours": 0.75, "longest_run": "Our DFT code, r²SCAN+D4 single point (18 atoms, 18 k-points, spin-polarised): 60 s on 4 vCPUs (AMD EPYC)"}, {"method": "r²SCAN+rVV10", "program": "our DFT code", "values": {"formation energy": -0.425, "cohesive energy": 2.2}, "volume_above_measured_percent": -0.1, "vCPU_hours": 1.3, "longest_run": "Our DFT code, r²SCAN+rVV10 single point with band energies (18 atoms, 18 k-points, bands at 64 k-points): 1.9 min on 16 vCPUs (Intel Xeon)"}, {"method": "r²SCAN-L", "program": "VASP 6.6.1", "notes": ["In our tests this functional took one or more elements, which it isn't run on, to energies that seem too low by over 0.1 eV per atom. A compound could do the same."], "values": {"formation energy": -0.44}, "volume_above_measured_percent": 6.0}, {"method": "SCAN", "program": "VASP 6.6.1", "values": {"formation energy": -0.41}, "volume_above_measured_percent": 3.6}, {"method": "r²SCAN+rVV10, corrected for spin–orbit coupling", "program": "our DFT code", "structure_from": "r²SCAN+rVV10", "spin_orbit_shift_from": {"formation energy": "r²SCAN+rVV10+SOC in our DFT code"}, "values": {"formation energy": -0.38}, "vCPU_hours": 0.12, "longest_run": "Our DFT code, r²SCAN+rVV10+SOC single point with band energies (18 atoms, 12 k-points, bands at 14 k-points): 26 s on 16 vCPUs (Intel Xeon)"}, {"method": "r²SCAN, corrected for spin–orbit coupling", "program": "our DFT code", "structure_from": "r²SCAN", "spin_orbit_shift_from": {"formation energy": "r²SCAN+SOC in our DFT code"}, "values": {"formation energy": -0.399}, "vCPU_hours": 0.17, "longest_run": "Our DFT code, r²SCAN+SOC single point with band energies (18 atoms, 8 k-points, bands at 14 k-points): 39 s on 16 vCPUs (Intel Xeon)"}], "hybrid functionals": [{"method": "B3LYP", "program": "our DFT code", "caution": "Some of these results are doubtful; see the notes after them.", "values": {"formation energy": -0.436}, "volume_above_measured_percent": 25.6, "vCPU_hours": 2.6, "longest_run": "Our DFT code, B3LYP relaxation (18 atoms, 8 k-points, 11 steps): 2.1 min on 32 vCPUs (AMD EPYC)"}, {"method": "HSE06", "program": "our DFT code", "values": {"formation energy": -0.42}, "volume_above_measured_percent": 9.2, "vCPU_hours": 2.1, "longest_run": "Our DFT code, r²SCAN single point with band energies (18 atoms, 12 k-points, bands at 57 k-points): 76 s on 16 vCPUs (Intel Xeon)"}, {"method": "HSE06", "program": "VASP 6.6.1", "values": {"formation energy": -0.435}, "volume_above_measured_percent": 5.1}, {"method": "HSE06+D3", "program": "our DFT code", "values": {"formation energy": -0.387}, "volume_above_measured_percent": -4.5, "vCPU_hours": 2.3, "longest_run": "Our DFT code, r²SCAN+rVV10 single point with band energies (18 atoms, 18 k-points, bands at 80 k-points): 71 s on 16 vCPUs (Intel Xeon)"}, {"method": "HSEsol", "program": "our DFT code", "values": {"formation energy": -0.393}, "volume_above_measured_percent": -0.9, "vCPU_hours": 5.4, "longest_run": "Our DFT code, HSEsol relaxation (18 atoms, 8 k-points, 6 steps): 6.0 min on 32 vCPUs (AMD EPYC)"}, {"method": "PBE0", "program": "our DFT code", "values": {"formation energy": -0.426}, "volume_above_measured_percent": 8.8, "vCPU_hours": 1.7, "longest_run": "Our DFT code, PBE0 relaxation (18 atoms, 8 k-points, 6 steps): 74 s on 32 vCPUs (AMD EPYC)"}, {"method": "r²SCAN0", "program": "our DFT code", "values": {"formation energy": -0.457}, "volume_above_measured_percent": 5.4, "vCPU_hours": 1.5, "longest_run": "Our DFT code, r²SCAN0 relaxation (18 atoms, 8 k-points, 6 steps): 67 s on 32 vCPUs (AMD EPYC)"}, {"method": "r²SCANh", "program": "our DFT code", "values": {"formation energy": -0.453}, "volume_above_measured_percent": 5.7, "vCPU_hours": 1.5, "longest_run": "Our DFT code, r²SCAN single point (18 atoms, 18 k-points, spin-polarised): 58 s on 4 vCPUs (AMD EPYC)"}, {"method": "HSE06, corrected for spin–orbit coupling", "program": "our DFT code", "structure_from": "HSE06", "spin_orbit_shift_from": {"formation energy": "r²SCAN+SOC in our DFT code"}, "values": {"formation energy": -0.372}, "vCPU_hours": 2.5, "longest_run": "Our DFT code, HSE06+SOC single point with band energies (18 atoms, 6 k-points, bands at 2 k-points): 4.0 min on 32 vCPUs (AMD EPYC)"}]}, "notes_on_the_results": {"notes_on_several_methods": [{"methods": ["BLYP", "revPBE", "RPBE", "B3LYP"], "note": "Its relaxation moved far from the starting structure, so its bonding may differ from the real crystal's."}]}}